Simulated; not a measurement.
{"formula": "NiMn2O8", "space_group": "P-3", "property": "lattice thermal conductivity", "of": {"temperature_K": 300}, "method": {"name": "the phonons' Boltzmann equation with three-phonon, four-phonon and isotope scattering but none by spins, and wave-like tunnelling between branches, on forces from r²SCAN+U+rVV10", "program": "The DFT code, phono3py 4.13 and FourPhonon 1.3, with our own scripts for the force constants", "known_error": "In our test of r²SCAN+rVV10 near 300 K on 14 crystals of layers or chains, and none of molecules, it was typically a factor of 1.4 from the measured value, and mostly too high. None of those was a metal or a magnet, or held hydrogen."}, "notes": ["The crystal is taken as perfectly ordered, and any mixing of its elements on one kind of site, as in a solid solution, would usually lower the conductivity, and greatly if their masses differ widely.", "The conductivity is a mean over directions, for the perfect lattice as it is at 0 K, whether or not that survives to this temperature.", "The force constants were fitted to the forces in 128 randomly displaced supercells, with Born charges found by perturbation theory with PBEsol+U, on the crystal as relaxed in that, with a U of 3.9 eV on Mn and 6.2 eV on Ni.", "Across weak bonds the value is the least sure: in three layered crystals, other random supercells moved it by 11 to 24%, and the ratio of the best direction to the worst by up to 37%.", "The forces are those of the ferromagnetic state that was calculated, at 0 K. Heat that the spins carry is left out, and so is their scattering of phonons. That scattering would lower the lattice's part, above all where the spins are disordered. In our test at 300 K, MnF₂, MnO and MnTe, and NiO and Fe₂O₃ with a U, came out at 0.7 to 1.4 times their measured conductivities, but Cr₂O₃ at 3.4 times.", "The strongest bonds set the cubic forces' share, which says little of a loosely held atom.", "The carriers' medians are weighted by the heat that each mode carries, and that of the free path needn't be the product of the other two. These medians follow whichever modes still carry the heat, so more scattering can raise them.", "The carriers' speed along a direction is only its part that way, and the figures that name no direction are of the mean.", "Branches are counted from the lowest at each wavevector.", "The phonons' mesh has 847 wavevectors, and a listed mode's share of the heat is that of all its equivalent wavevectors together. The modes nearest Γ also stand for the longer waves that the mesh misses, so their shares, and those of the lowest frequencies, depend on the mesh. The four-phonon rates are sampled at random, so the lifetime and share of a mode that is scattered mostly that way can be far off.", "Tunnelling between branches is in the conductivity, and is left out of the shares of the heat and of the medians.", "An element's sites are numbered in the order in which the structure lists them.", "The heat capacity and the diffusivity too are the vibrations' alone.", "Wavevectors q are in the reciprocal axes of the conventional cell.", "The remaining notes are on the crystal's structure and ground state.", "In our tests on oxides of divalent Mn or Ni, the gap in r²SCAN with a U was mostly too narrow, by up to 1.8 eV.", "r²SCAN+U+rVV10 can choose the wrong magnetic order, or give one to a crystal that really has none."], "caution": "The crystal's structure or ground state is in some doubt; see the notes after the results.", "values": {"conductivity_W_per_m_K": 3.0, "conductivity_by_axis_W_per_m_K": {"a": 3.9, "b": 3.9, "c": 1.3}, "isotopically_pure_conductivity_W_per_m_K": 3.0, "conductivity_in_100_nm_grains_W_per_m_K": 2.4, "conductivity_by_axis_within_one_100_nm_grain_W_per_m_K": {"a": 3.0, "b": 3.0, "c": 0.99}, "frequency_below_which_heat_is_carried_in_100_nm_grains_cm-1": {"50%": 63, "90%": 188}, "percent_of_heat_by_the_lowest_three_branches_in_100_nm_grains": 78, "lattice_thermal_diffusivity_mm2_per_s": 1.4, "isochoric_heat_capacity_MJ_per_m3_K": 2.24, "heat_carriers": {"median_free_path_nm": 19, "median_speed_km_per_s": 2.6, "median_lifetime_ps": 6.4, "percent_of_heat_capacity_that_carries_half_the_heat": 1.2}, "heat_carriers_along_the_best_direction": {"median_speed_km_per_s": 2.2, "median_lifetime_ps": 6.2, "percent_of_heat_capacity_that_carries_half_the_heat": 0.84}, "heat_carriers_along_the_worst_direction": {"median_speed_km_per_s": 1.5, "median_lifetime_ps": 10, "percent_of_heat_capacity_that_carries_half_the_heat": 0.32}, "frequency_below_which_heat_is_carried_cm-1": {"50%": 55, "90%": 158}, "percent_of_heat_by_frequency_cm-1": {"0 to 25": 16, "25 to 50": 29, "50 to 75": 22, "75 to 100": 15, "100 to 125": 4, "125 to 150": 2, "150 to 175": 3, "175 to 200": 2, "200 to 225": 2, "over 225": 5}, "percent_of_heat_by_branch": {"1": 19, "2": 38, "3": 27, "4": 2, "5": 1, "6": 1, "7 to 33": 13}, "modes_that_carry_the_most_heat": [{"branch": 3, "at": "q = (1/11, 0, 0)", "equivalent_wavevectors": 6, "frequency_cm-1": 31, "speed_km_per_s": 4.5, "lifetime_ps": 27, "percent_of_heat": 7.2}, {"branch": 2, "at": "q = (1/11, 0, 0)", "equivalent_wavevectors": 6, "frequency_cm-1": 22, "speed_km_per_s": 3.3, "lifetime_ps": 47, "percent_of_heat": 6.5}, {"branch": 1, "at": "q = (1/11, 0, 1/7)", "equivalent_wavevectors": 6, "frequency_cm-1": 21, "speed_km_per_s": 2.5, "lifetime_ps": 31, "percent_of_heat": 2.3}, {"branch": 1, "at": "q = (1/11, 0, 0)", "equivalent_wavevectors": 6, "frequency_cm-1": 18, "speed_km_per_s": 2.7, "lifetime_ps": 19, "percent_of_heat": 1.8}, {"branch": 2, "at": "q = (0, 1/11, 1/7)", "equivalent_wavevectors": 6, "frequency_cm-1": 23, "speed_km_per_s": 2.4, "lifetime_ps": 26, "percent_of_heat": 1.7}, {"branch": 3, "at": "q = (1/11, 0, 1/7)", "equivalent_wavevectors": 6, "frequency_cm-1": 36, "speed_km_per_s": 3.5, "lifetime_ps": 12, "percent_of_heat": 1.7}, {"branch": 3, "at": "q = (0, 0, 1/7)", "equivalent_wavevectors": 2, "frequency_cm-1": 23, "speed_km_per_s": 3.1, "lifetime_ps": 36, "percent_of_heat": 1.7}, {"branch": 3, "at": "q = (1/11, 1/11, 0)", "equivalent_wavevectors": 6, "frequency_cm-1": 53, "speed_km_per_s": 4.1, "lifetime_ps": 10, "percent_of_heat": 1.7}], "heat_capacity_weighted_anharmonic_linewidth_percent_of_frequency": 2.9, "cubic_forces_at_classical_thermal_displacements_percent_of_harmonic": 15, "four_phonon_percent_of_heat_carrying_phonons_scattering": 20, "tunnelling_percent_of_conductivity": 8}, "structure": {"cell": {"a": 4.933, "c": 6.793}, "sites": [["Ni", "1a", 0, 0, 0], ["Mn", "2d", "1/3", "2/3", 0.2518], ["O", "2d", "1/3", "2/3", 0.482], ["O", "6g", 0.0417, 0.3446, 0.1724]], "relaxed_in": "r²SCAN+U+rVV10 (U = 2.4 eV on Ni and 1.7 eV on Mn)", "starting_structure": "a guess, made by putting other elements into another crystal's structure, and relaxing or resizing it with learned potentials"}, "ground_state": {"method": "r²SCAN+U+rVV10", "program": "dft", "energy_above_hull_meV_per_atom": 381, "magnetic_order": "ferromagnetic", "kind_of_order_is_decided_in_this_method": false}, "notes_on_the_results": {"notes": ["The conductivity would be 36% higher without four-phonon scattering, and 1% lower in the relaxation-time approximation.", "Our own correction for the longest sound waves, which phono3py's mesh samples poorly, gives 11% of the conductivity.", "The grains' walls are taken to scatter every phonon. The conductivity in grains includes 0.23 W/(m K) of tunnelling, which was calculated again with the walls' scattering added to the modes' widths. The values by axis within one grain include tunnelling.", "Tunnelling isn't calculated again for the mean values without four-phonon scattering and with one isotope of each element, but is held at 0.23 W/(m K).", "By the fitted force constants, the lowest optical mode at Γ is 93 cm⁻¹, with 74% of its kinetic energy on O (61% on O2 and 13% on O1) and 26% on Mn; and the lowest mode of the waves that double the cell, at A, is 44 cm⁻¹, moving the atoms mostly perpendicular to c, with 43% of its kinetic energy on O (39% on O2), 36% on Mn and 21% on Ni. A mode can be low because its atoms are heavy, so these shares needn't show which atom is held most loosely.", "A separate calculation of its harmonic spectrum, by frozen waves, found no imaginary mode at its own wavevectors.", "The remaining notes are on the crystal's structure and ground state.", "The magnetic order is undecided, since the lowest states are too close to rank with confidence.", "The gap depends on the order: in r²SCAN+U+rVV10 and on the same k-points, another state, with opposed spins and no net moment, has a gap that is 0.10 eV wider."]}, "run_times": {"this_property": ["Drawing of randomly displaced supercells: 2 s on 4 vCPUs (AMD EPYC).", "r²SCAN+U+rVV10 single point, 132 runs (spin-polarised): from 6 s (33 atoms, 2×2×2 k-mesh) to 81 s (55 atoms, 18 k-points) on 16 vCPUs, summing to 49 min.", "PBEsol+U single point (11 atoms, 81 k-points, spin-polarised): 8 s on 4 vCPUs (AMD EPYC).", "PBEsol+U relaxation (11 atoms, 81 k-points, spin-polarised, 10 steps): 27 s on 4 vCPUs (AMD EPYC).", "PBEsol+U relaxation (11 atoms, 288 k-points, spin-polarised, 2 steps): 10 s on 16 vCPUs (Intel Xeon).", "PBEsol+U single point with band energies, 3 runs (11 atoms, 288 k-points, spin-polarised): from 7 s (bands at 42 k-points) to 10 s (bands at 37 k-points) on 16 vCPUs (AMD EPYC), summing to 25 s.", "PBEsol+U DFPT permittivity and Born charges with their ground state (11 atoms, 81 k-points, further k-points of its own for the field's response, spin-polarised): 22 s on 16 vCPUs (AMD EPYC).", "phono3py and FourPhonon, phonon Boltzmann transport with three-phonon scattering and randomly sampled four-phonon processes, after a fit of force constants to given forces (11 atoms, 847 three-phonon q-points): 4.7 min on 16 vCPUs (AMD EPYC).", "Together these used 15 vCPU-hours."]}}